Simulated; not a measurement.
{"formula": "TiSi2O6", "space_group": "C2/c", "property": "point defect", "of": {"defect": "Ti on Si's site"}, "method": {"name": "r²SCAN supercell at one k-point, searched from several starting structures in PBEsol, corrected for its size, and set against HSE06's band edges", "program": "VASP 6.6.1, with our DFT code for the band edges and the permittivity, and pydefect 0.10.1 for the correction", "known_error": "This sort of defect wasn't checked systematically, but donors' levels deeper than 0.1 eV were 0.4 eV from measured ones on average, and anion vacancies' 0.6 eV, and localised holes were up to 0.8 eV too deep; formation energies were 0.5 eV off for Schottky and Frenkel pairs, nearly all in halides, and a like calculation of neutral oxygen vacancies was 0.8 eV off."}, "notes": ["Charges from +4 to −2 were calculated, in a supercell of 72 atoms whose images lie 9.6 Å apart. There, at one mean-value k-point, away from Γ, VASP relaxed 26 defect structures with PBEsol, and then, with r²SCAN, the best at each charge that the defect held. A relaxation stops, often at its first step in the second functional, once it is predicted to gain under 4 meV more in the first or 8 meV in the second, and that gain is counted. One that runs out of steps may have up to 50 meV left. The size correction (after Kumagai and Oba) uses a static permittivity of 7.9 to 10.0 by axis.", "Where Ti has a partly filled d or f shell, its levels are less sure, since r²SCAN misplaces such a shell.", "The remaining notes are on the crystal's structure and ground state.", "In a wide-gap oxide of Ti, V, Nb, Ta, Mo or W, the gap in r²SCAN is typically 0 to 15% below the measured edge of absorption, by our tests."], "caution": "Some of these results are doubtful; see the notes after them.", "values": {"host_band_gap_eV": 5.21, "stable_charges": null, "transition_levels": [{"charges": "+3/+2", "above_valence_band_eV": null, "below_conduction_band_eV": null}, {"charges": "+2/+1", "above_valence_band_eV": null, "below_conduction_band_eV": null}, {"charges": "+1/0", "above_valence_band_eV": null, "below_conduction_band_eV": null}], "formation_energy_with_fermi_level_at_valence_band_top_eV": {"+3": -0.3, "+2": null, "+1": null, "0": 0.87}, "formation_energy_with_fermi_level_in_mid_gap_eV": 0.87, "growth_for_these_energies": {"favours_the_defect": "most", "chemical_potentials_from_elements_at_0_K_eV": {"Ti": -7.78, "Si": -6.86}, "in_equilibrium_with": ["the phases into which the crystal would decompose, in its place", "solid SiO₂ from the Materials Project", "solid TiO₂ from the Materials Project"]}, "unpaired_electrons": {"+3": 1, "+2": 0, "+1": 1, "0": 0}}, "structure": {"cell": {"a": 9.615, "b": 8.729, "c": 5.312, "beta": 109.93}, "sites": [["Ti", "4e", 0, 0.1083, 0.25], ["Si", "8f", 0.2017, 0.4164, 0.2499], ["O", "8f", 0.1166, 0.0697, 0.6332], ["O", "8f", 0.1397, 0.2422, 0.2226], ["O", "8f", 0.1419, 0.4931, 0.9574]], "relaxed_in": "r²SCAN", "starting_structure": "a calculated one from the Materials Project"}, "ground_state": {"method": "r²SCAN", "program": "our DFT code", "energy_above_hull_meV_per_atom": 24, "magnetic_order": "none"}, "notes_on_the_results": {"notes": ["Aligned by the mean electrostatic potential, HSE06's valence-band top lies 0.80 eV below r²SCAN's, and its conduction-band bottom 0.57 eV above r²SCAN's, whose gap is 3.85 eV with the supercell's settings. Unless it is said below, a deep level stays put while those edges move, so its depth changes by that edge's shift.", "The charges' crossing (+3/0) lies 0.39 eV above the valence-band top.", "At a charge of 0, it has 4 O at 1.78 to 1.84 Å, where Si had 4 O at 1.61 to 1.65 Å. At a charge of +3, with one unpaired electron and 85% of the atoms' spin on two O, it has 3 O at 1.72 to 1.96 Å, where Si had 4 O at 1.61 to 1.65 Å (of which 2 O are now 2.11 to 2.14 Å away), and lies 0.7 Å off the site, and one O atom has moved 1.5 Å off its site, and two O have formed a bond of 1.37 Å. At a charge of +1 the defect has the localised hole. 76% of its orbital is on one O. The O's bond to Si, of 1.61 Å, lengthens by 0.07 Å, and its bond to Ti, of 1.78 Å, lengthens by 0.26 Å.", "At a charge of +2 it or the atoms near it can rearrange, but the best such structure that was found misses being stable by 0.48 eV where it comes nearest: it has 5 O at 1.77 to 2.03 Å, where Si had 4 O at 1.61 to 1.65 Å, and lies 0.4 Å off the site, and one O atom has moved 1.7 Å off its site, and two O have formed a bond of 1.49 Å.", "These energies put the crystal 24 meV per atom above its competing phases of other formulas, which is within the functional's error, so it is taken as level with them, which narrows the chemical potentials' range or fixes them.", "The following capture's numbers are only for information, and aren't settled, since the energy of one of its two charges isn't. At a charge of +3 the defect can capture an electron from the conduction-band bottom, which frees 4.48 eV. The atoms then rearrange, by 13.5 amu^½ Å in mass-weighted distance, and give 1.46 eV to phonons, so the emission peaks at 3.02 eV. Of that relaxation, 0.33 eV is the correction for the cell's size, mostly for the ions' polarisation beyond it. The motion and its forces are only those within the cell. An atom moves by 1.5 Å or more, so that distance is too long if a like site lies nearer. By the forces that set off that motion, the phonons' mean energy is 79 meV, and so the Huang–Rhys factor is 19. That makes the band 0.80 eV wide at half its height in the cold, and 0.84 eV at 300 K. The two states' parabolas cross 1.6 eV up, which is the classical barrier to capture without light. Any error in HSE06's gap passes into these energies. This capture is at the level (+3/+2), 0.73 eV above the valence-band top and 4.48 eV below the conduction-band bottom. That isn't among the levels above, since the state at a charge of +2 misses being stable by 0.48 eV where it comes nearest. In that state, it has 5 O at 1.77 to 2.03 Å, where Si had 4 O at 1.61 to 1.65 Å, and lies 0.4 Å off the site, and one O atom has moved 1.7 Å off its site, and two O have formed a bond of 1.49 Å.", "The closed shell at a charge of +2 came out unstable beside a stable open one, from whose structure it wasn't started. So a lower form or spin of it may have been missed, and its energy and levels aren't settled. A hole traps itself beside it by 0.67 eV, and in the perfect crystal by 0.72 eV, so the defect hardly binds it, and the energy and levels at a charge of +1 aren't counted.", "These numbers aren't settled, and are only for information. The charges that came out stable are +3, +1 and 0. With the Fermi level at the valence-band top, the formation energy came out at 0.43 eV at a charge of +2 and 0.20 eV at +1. A localised carrier's energy is from an orbital of the distorted cell without it, and moves with its band edge from r²SCAN to HSE06. Counted from the valence-band top, the runs put the level (+3/+1) at 0.25 eV and the level (+1/0) at 0.67 eV.", "O₂ is taken as no richer than at 1000 K and 1 bar, and all else is at 0 K. With the Fermi level less than 0.10 eV above the valence-band top its energy is below zero, so it would form until it had pushed the Fermi level back.", "The size correction reaches 1.5 eV, so the energy at a charge of +3 is less sure. An electron that might trap itself beside it wasn't sought. Only the nearest neighbours are listed, so longer bonds may be left out. In such a compound of Ti, HSE06's gap may be too wide as well as too narrow, and the levels' depths err with it. The edges' error also passes into the formation energies of charged states, and of those with a shallow or localised carrier."]}, "run_times": {"this_property": ["Our DFT code, r²SCAN single point (18 atoms, 48 k-points): 3 s on 16 vCPUs (AMD EPYC).", "Our DFT code, HSE06 single point with band energies (18 atoms, 30 k-points, bands at 3 k-points): 72 s on 16 vCPUs (Intel Xeon).", "Our DFT code, r²SCAN single point with band energies (18 atoms, 96 k-points, bands at 4 k-points): 2 s on one H100 GPU.", "Our DFT code, r²SCAN DFPT Γ-point phonons, permittivity and Born charges with their ground state (18 atoms, 48 k-points, further k-points of its own for the field's response): 4 s on one H100 GPU.", "pydefect, finite-size charge corrections, 35 runs: 2 to 6 s each on 4 vCPUs (AMD EPYC), summing to 1.7 min.", "Its runs, timed or not, include those on the perfect crystal, and any on an element, but not those behind its hull of competing phases."]}}